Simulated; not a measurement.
{"formula": "Ca2Pd3Ga4Sn", "space_group": "P-4m2", "property": "Mössbauer parameters", "of": {"nucleus": "119Sn"}, "method": {"name": "r²SCAN", "program": "dft", "known_error": "In our tests its isomer shifts missed 27 measured ones by 0.12 mm/s on average, and its splittings were typically a quarter off, and too large for tin(II)."}, "notes": ["The parameters are for atoms at rest. Velocities are for the γ ray of 23.87 keV. The splitting has the sign of eQVzz, for the excited level's tabulated quadrupole moment Q of −132 mb (Stone, IAEA, INDC(NDS)-0833, 2021).", "The isomer shift is against CaSnO₃ or SnO₂, from the density at the nucleus by a straight line that is fitted to the measured shifts of 27 sites. How well it ranks similar crystals hasn't been tested.", "Spin–orbit coupling is left out, which can move the gradients at and beside Sn. In our tests it moved some heavy elements' by next to nothing, and Bi's in Bi₂Se₃ by over half."], "values": {"sites": {"Sn": {"isomer_shift_mm_per_s": 1.79, "quadrupole_splitting_mm_per_s": 0.57, "Vzz_1e21_V_per_m2": -6.84, "asymmetry": 0, "Vzz_axis": "along c"}}}, "structure": {"cell": {"a": 4.222, "c": 11.061}, "sites": [["Ca", "2g", 0, 0.5, 0.2598], ["Pd", "1a", 0, 0, 0], ["Pd", "2g", 0, 0.5, 0.6259], ["Ga", "1c", 0.5, 0.5, 0.5], ["Ga", "1d", 0, 0, 0.5], ["Ga", "2g", 0, 0.5, 0.8484], ["Sn", "1b", 0.5, 0.5, 0]], "relaxed_in": "r²SCAN", "starting_structure": "a calculated one from the Alexandria database"}, "ground_state": {"method": "r²SCAN", "program": "dft", "energy_above_hull_meV_per_atom": 48, "magnetic_order": "none"}, "notes_on_the_results": {"notes": ["By Löwdin's projections, Sn's valence shell holds 1.20 s and 2.71 p electrons, of which the p orbital along the axis of Vzz holds 0.95 electrons, and the two across it 0.88 each on average. These counts move charge from anions to cations, so they compare only between sites with like neighbours, and to about 0.03 electron. In our tests an imbalance of under 0.2 electron followed the gradient poorly. In a few test crystals an s electron was worth about +3.6 mm/s of shift, and a p electron −0.4."]}, "run_times": {"this_property": ["r²SCAN single point with electric field gradients, 2 runs (10 atoms): 17 s (968 k-points) and 27 s (1,960 k-points) on 16 vCPUs (AMD EPYC).", "r²SCAN single point (10 atoms, 432 k-points): 48 s on 4 vCPUs (AMD EPYC).", "Together these used 15 vCPU-minutes."]}}